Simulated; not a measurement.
{"formula": "C16H14N4O4", "space_group": "P-1", "property": "spin–orbit splittings at the band edges", "method": {"name": "r²SCAN with spin–orbit coupling", "program": "dft", "known_error": "In our tests on 11 semiconductors with no atom heavier than tellurium, r²SCAN's split-off energies were typically 5% under the measured ones (in Carrier and Wei, arXiv:cond-mat/0403409), while its gaps are usually too narrow, and its spin splittings have had only one test against measurement (Sakano et al., arXiv:1205.3005)."}, "notes": ["The bands, and so the gap, were made self-consistent with spin–orbit coupling, with no atom moved.", "The crystal has an inversion, which with time reversal keeps every level twofold, so no band's spins are split.", "Coordinates of k are in the reciprocal axes of the conventional cell."], "caution": "The crystal's structure or ground state is in some doubt; see the notes after the results.", "structure": {"cell": {"a": 6.892, "b": 10.037, "c": 11.114, "alpha": 72.4, "beta": 83.26, "gamma": 69.48}, "sites": [["C", "2i", 0.1109, 0.3007, 0.4192], ["C", "2i", 0.1311, 0.1675, 0.4011], ["C", "2i", 0.1226, 0.657, 0.2408], ["C", "2i", 0.1344, 0.4181, 0.317], ["C", "2i", 0.1764, 0.1494, 0.2796], ["C", "2i", 0.1796, 0.3981, 0.1939], ["C", "2i", 0.1997, 0.2616, 0.1766], ["C", "2i", 0.2005, 0.525, 0.096], ["C", "2i", 0.2875, 0.0364, 0.8698], ["C", "2i", 0.2866, 0.763, 0.8703], ["C", "2i", 0.291, 0.6229, 0.8702], ["C", "2i", 0.3233, 0.8615, 0.7586], ["C", "2i", 0.3346, 0.5814, 0.757], ["C", "2i", 0.3647, 0.821, 0.6467], ["C", "2i", 0.3703, 0.6815, 0.6467], ["C", "2i", 0.3916, 0.3957, 0.6531], ["H", "2i", 0.0708, 0.3216, 0.5107], ["H", "2i", 0.1082, 0.078, 0.4781], ["H", "2i", 0.0995, 0.7629, 0.2571], ["H", "2i", 0.1344, 0.0372, 0.9095], ["H", "2i", 0.2302, 0.2398, 0.0852], ["H", "2i", 0.2513, 0.7921, 0.9578], ["H", "2i", 0.2832, 0.4173, 0.9602], ["H", "2i", 0.2971, 0.1471, 0.8489], ["H", "2i", 0.2786, 0.4644, 0.5786], ["H", "2i", 0.406, 0.9589, 0.9384], ["H", "2i", 0.3929, 0.2819, 0.6784], ["H", "2i", 0.3951, 0.8972, 0.5604], ["H", "2i", 0.4006, 0.6521, 0.5589], ["H", "2i", 0.4535, 0.6012, 0.3785], ["O", "2i", 0.1878, 0.9071, 0.3561], ["O", "2i", 0.2274, -0.0066, 0.1543], ["O", "2i", 0.3224, 0.9994, 0.7532], ["O", "2i", 0.3351, 0.4429, 0.7653], ["N", "2i", 0.1101, 0.5485, 0.34], ["N", "2i", 0.1649, 0.6528, 0.121], ["N", "2i", 0.1987, 0.0078, 0.2618], ["N", "2i", 0.2562, 0.5159, 0.9768]], "relaxed_in": "r²SCAN+rVV10", "starting_structure": "a measured one from the Crystallography Open Database"}, "values": {"r²SCAN_gap_without_the_coupling_eV": 1.36, "r²SCAN_gap_with_the_coupling_eV": 1.36, "valence_top_at": "near k = (0.5, 0.58, 0.29)", "conduction_bottom_at": "zone-boundary point k = (0, 0, 0.5)", "valence_spin_splitting_meV": 0, "valence_spin_splitting_coefficient_α_eV_Å": 0, "conduction_spin_splitting_meV": 0, "conduction_spin_splitting_coefficient_α_eV_Å": 0}, "ground_state": {"method": "r²SCAN+rVV10", "program": "dft", "energy_above_hull_meV_per_atom": 324, "magnetic_order": "none"}, "notes_on_the_results": {"notes": ["Without the coupling, neither edge is a threefold level that lies clear of the other bands, so no split-off energy is given.", "The remaining notes are on the crystal's structure and ground state.", "Its volume ends 8% smaller than in the measured structure from which it began. The calculation leaves out thermal and zero-point expansion.", "In our tests on crystals of molecules, so narrow a gap in r²SCAN+rVV10 was typically 25 to 40% narrower than HSE06's, which may itself be too narrow."]}, "run_times": {"this_property": ["r²SCAN single point, 2 runs (76 atoms): 11 s (18 k-points) and 45 s (72 k-points) on 16 vCPUs.", "r²SCAN single point with band energies, 2 runs (76 atoms, 18 k-points): 25 s (bands at 68 k-points) and 27 s (bands at 87 k-points) on 16 vCPUs (AMD EPYC).", "r²SCAN+SOC single point with band energies (76 atoms, 18 k-points, with a search for the band edges over many further k-points): 28 s on 16 vCPUs (AMD EPYC).", "Together these used 36 vCPU-minutes."]}}